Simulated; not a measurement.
{"formula": "Ni2PdSi4", "space_group": "R-3m", "property": "relaxed structure and formation energy", "method": {"name": "r²SCAN", "program": "dft", "known_error": "On alloys and other crystals with few anions or none in our tests, it missed measured formation enthalpies by 0.05 eV per atom and volumes by 1.5% on average. Its competing phases and elements may have used one too. Put on one zero, their energies agreed within 0.13 meV per atom in nine of ten, but about one magnetic run in fifty ended in another state."}, "notes": ["A learned potential took the relaxation's first steps, and DFT finished it. No distortion of lower symmetry was looked for, except any that an order of spins or orbitals brings, so the crystal may be unstable against one.", "The hull is built from a list of measured and predicted phases of these elements, in the same method. Most of those were relaxed by a learned potential and then loosely by DFT, which in a few left the potential's cell as it was.", "In our tests the cohesive energies of 22 transition metals missed by 0.4 eV per atom on average, and a compound carries its elements' errors in proportion.", "The states at the Fermi level are averaged over about 0.1 eV.", "A label such as Si1 counts that element's sites, in the structure's order.", "Our list of phases has no other structure of this formula, so none was compared."], "structure": {"cell": {"a": 3.672, "c": 24.405}, "sites": [["Ni", "6c", 0, 0, 0.1033], ["Pd", "3a", 0, 0, 0], ["Si", "6c", 0, 0, 0.1974], ["Si", "6c", 0, 0, 0.3953]], "relaxed_in": "r²SCAN", "before_relaxation": {"source": "a calculated one from the Alexandria database", "space_group": "R-3m", "cell": {"a": 3.693, "c": 24.724}, "sites": [["Ni", "6c", 0, 0, 0.103], ["Pd", "3a", 0, 0, 0], ["Si", "6c", 0, 0, 0.1967], ["Si", "6c", 0, 0, 0.3931]]}}, "values": {"formation_energy_eV_per_atom": -0.418, "energy_above_hull_meV_per_atom": 23, "cohesive_energy_eV_per_atom": 5.0, "band_gap_eV": 0.0, "states_at_fermi_level_per_eV_per_atom": 0.24, "unenhanced_sommerfeld_coefficient_mJ_per_K2_per_mol_of_atoms": 0.57, "density_g_per_cm3": 5.88, "volume_Å3_per_atom": 13.57, "magnetic_order": "none", "dimensions_of_bonding": 3, "is_polar": false, "nearest_neighbours_Å": {"Ni–Si": 2.26, "Ni–Pd": 2.52}, "neighbours": {"Ni": "7 Si (3 at 2.26, 1 at 2.30 and 3 at 2.35 Å) and 1 Pd at 2.52 Å", "Pd": "2 Ni at 2.52 Å and 6 Si at 2.60 Å", "Si1": "4 Ni (3 at 2.26 and 1 at 2.30 Å) and 6 Si (3 at 2.60 and 3 at 2.78 Å)", "Si2": "3 Ni at 2.35 Å, 3 Pd at 2.60 Å and 3 Si at 2.78 Å"}, "shortest_distances_of_other_pairs_Å": {"Ni–Ni": 3.67, "Pd–Pd": 3.67}, "lowest_mixture_of_other_formulas": [{"formula": "NiSi2", "space_group": "Fm-3m", "share_of_atoms": 0.714, "formation_energy_eV_per_atom": -0.351, "structure_is_from": "the Materials Project"}, {"formula": "Pd2Si", "space_group": "P-62m", "share_of_atoms": 0.143, "formation_energy_eV_per_atom": -0.683, "structure_is_from": "the Materials Project"}, {"formula": "NiPdSi", "space_group": "P4/nmm", "share_of_atoms": 0.143, "formation_energy_eV_per_atom": -0.648, "structure_is_by_analogy": true}], "energy_above_that_mixture_meV_per_atom": 23}, "notes_on_the_results": {"notes": ["The formation energy is relative to ferromagnetic fcc Ni, fcc Pd (ferromagnetic in r²SCAN, unlike the real metal; the moments lower it by about 10 meV per atom) and diamond Si.", "The relaxed crystal is itself among the listed phases, one from Alexandria.", "No lower state came from starting with parallel spins."]}, "run_times": {"relaxation_and_ground_state": ["The learned potential PET-OMat, first guess at the structure, which DFT may not use (7 atoms): 14 s on 4 vCPUs (AMD EPYC).", "r²SCAN single point, 5 runs (7 atoms): from 7 s (100 k-points, spin-polarised) to 13 s (968 k-points) on 4 vCPUs (AMD EPYC), summing to 47 s.", "r²SCAN relaxation (7 atoms, 400 k-points, 6 steps): 14 s on 4 vCPUs (AMD EPYC).", "r²SCAN relaxation (7 atoms, 968 k-points, 4 steps): 8 s on 16 vCPUs (AMD EPYC).", "r²SCAN single point with band energies (7 atoms, 578 k-points, bands at 267 k-points): 17 s on 4 vCPUs (AMD EPYC).", "Together these used 8.3 vCPU-minutes."]}}